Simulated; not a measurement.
{"material": "amorphous SiO₂/largely crystalline HfO₂ with an oxide layer of 75% Ga and 25% C", "family": "dipole layers between amorphous silica and largely crystalline hafnia", "design": {"dopant": "C", "codopant": "Ga", "share": 75}, "added_cations_1e14_per_cm2": {"C": 1.81, "Ga": 5.44}, "method": "Learned potentials made this structure. NEP89 quenched the two films, and PET-MAD relaxed them, and then, with every mass set to 25 u, melted the middle of the stack at 5000 K, held it at 3200 K for 4.5 ps, cooled it to 1400 K in 9 ps and then to 100 K, and relaxed it. r²SCAN at 500 eV (PAW, Γ point, dipole correction) then relaxed it for up to 12 steps, towards 0.12 eV/Å. Atoms tagged 0 stayed where the potentials put them, and those tagged 2 moved as one body. The undoped stacks' and crystalline oxides' values were calculated beforehand in the DFT code, with the same PAW files. A threshold shift is the vacuum step of a blank, which is the same stack with a layer of HfO₂, less this stack's. In trials with C alone, no chain of bonds joined the silica to the hafnia in 12 of 16 cells. The shift of such a cell is that of two separate faces with the oxide between them, and not of a bonded gate stack. About half of the carbon was free CO₂.", "check_against_measurements": "This method missed its check: for six elements, differences between mean shifts were 0.32 V off, where 0.25 was allowed and predicting no change gives 0.44. That supports a large change's direction, and not its size. The other quantities are unchecked. No measured shift was compared for C. No measured shift was compared for Ga.", "limits": "There is no silicon channel, gate metal or fixed charge, and the layer was put at the interface by hand. The potentials have no explicit long-range electrostatics. PET-MAD's energies favour large dipoles more than r²SCAN's do, so it probably exaggerates differences between layers. The slab's free faces can set its gap. The melt's height is fixed by an assumed volume for each oxide, which the added thickness mostly repeats.", "note": "This is one small glass. Its step scatters from glass to glass by 0.6 to 1.2 V, depending on the layer, so only the mean of many is a prediction. A state's shares are as the DFT code divides it among the atoms, and another division would give other shares.", "zero_of_the_shifts": "The blank only adds HfO₂ to HfO₂, which should shift nothing, yet its vacuum step lies 0.26 ± 0.05 V from that of the stack with no layer, for an unknown cause. So the zero of these shifts is unsure by about that much, and those from the blank were mostly more negative than the measured ones.", "threshold_shift_of_all_cells_V": {"mean": 0.051, "standard_error": 0.082, "cells": 126, "mean_from_the_stack_with_no_layer": 0.314}, "r2SCAN": {"vacuum_step_hafnia_less_silica_eV": -0.638, "slab_gap_eV": 4.033, "highest_filled_state_shares": {"O": 0.95, "Si": 0.0, "Hf": 0.05, "Ga": 0.0, "C": 0.0}, "lowest_empty_state_shares": {"O": 0.6, "Si": 0.05, "Hf": 0.09, "Ga": 0.25, "C": 0.01}, "threshold_shift_V": -0.369, "largest_force_left_eV_per_angstrom": 0.693, "dopants": {"C": {"effective_coordination_number": 2.49, "oxygen_bond_angstrom": 1.226, "share_of_its_oxygens_on_Si": 0.0, "share_of_its_oxygens_on_Hf": 0.2}, "Ga": {"effective_coordination_number": 4.01, "oxygen_bond_angstrom": 1.86, "share_of_its_oxygens_on_Si": 0.44, "share_of_its_oxygens_on_Hf": 0.5}}, "Si_O_Si_bridges": 44, "oxygens_on_one_Si": 8, "O_O_bonds": 0}, "structure_from_the_learned_potentials": {"cell_angstrom": [10.5, 10.5, 29.0], "elements": "O Si O Si O O O O O O Si O Si O O O O Si O Si O O O Si O O Si O O O O Si Si Si O O Si O Si O O O O O O O Si Si Si O Si O Si Si O Si O O O O Si O Si Si O O O O O O Si O O Hf O O Hf Hf Hf Hf O Hf O O Hf O Hf Hf Hf Hf O Hf O O O Hf O O Hf Hf O O O O O O O O O O O Hf Hf O O O O O Hf O Hf Hf O Hf Hf O O O Hf O O O O O O O Hf O O O O O O O Ga O Ga O O O Ga O O O Ga O C O Ga Ga O O C O O", "tags": "011100111010010010100100011001100000111000110001110100000111101111111011211212222112122221111221122112222122121211212221211211122221121111121211111111111111111111111", "positions_angstrom": [[3.092, 1.121, 7.551], [9.613, 8.172, 11.384], [5.211, 5.842, 9.961], [5.886, 9.12, 10.763], [2.183, 6.984, 5.76], [3.866, 6.94, 7.801], [1.642, 2.26, 9.472], [0.099, 7.75, 10.18], [3.153, 1.166, 11.301], [9.058, 6.115, 8.469], [3.056, 10.138, 10.689], [5.565, 9.463, 7.393], [1.804, 0.98, 8.517], [0.334, 5.135, 10.061], [3.583, 2.873, 5.737], [0.832, 9.074, 6.399], [9.379, 1.736, 9.948], [8.568, 6.41, 6.959], [2.002, 10.172, 9.466], [7.041, 9.083, 7.955], [3.903, 4.361, 8.034], [10.135, 8.045, 12.904], [1.005, 6.893, 8.072], [4.42, 4.039, 6.52], [9.868, 6.897, 6.07], [5.628, 7.785, 11.645], [6.908, 1.354, 11.809], [9.535, 0.22, 5.391], [8.294, 2.97, 8.02], [0.605, 1.252, 11.751], [4.46, 9.592, 10.159], [8.001, 0.454, 5.923], [0.483, 0.132, 6.125], [3.167, 1.306, 5.946], [6.786, 10.088, 5.185], [8.024, 4.979, 6.336], [1.665, 5.082, 10.982], [6.715, 5.346, 12.093], [8.259, 5.362, 11.564], [7.524, 7.674, 7.201], [7.779, 2.079, 5.745], [0.487, 0.898, 7.572], [6.934, 8.893, 9.545], [8.465, 6.976, 11.206], [7.997, 10.326, 7.452], [5.934, 3.531, 6.727], [3.774, 6.914, 6.156], [8.197, 2.811, 9.643], [1.825, 2.102, 11.073], [2.502, 9.208, 11.9], [7.532, 3.424, 6.669], [4.352, 5.678, 12.725], [3.947, 5.738, 8.907], [5.308, 9.598, 5.796], [4.627, 8.132, 5.445], [0.841, 7.464, 6.548], [4.285, 0.281, 5.379], [6.873, 2.087, 10.334], [6.416, 10.303, 11.714], [9.351, 9.755, 11.092], [9.604, 0.846, 11.286], [4.343, 5.45, 5.692], [10.459, 6.466, 9.206], [5.435, 6.171, 11.555], [8.309, 4.258, 10.371], [1.465, 5.987, 12.298], [2.02, 3.611, 11.568], [2.767, 5.727, 10.003], [9.312, 4.963, 12.713], [1.712, 0.873, 5.314], [2.75, 9.411, 13.472], [6.02, 2.09, 12.914], [3.776, 3.171, 21.808], [6.347, 8.352, 17.687], [5.057, 8.594, 19.317], [8.976, 8.418, 23.762], [3.351, 7.194, 16.443], [10.273, 3.166, 23.39], [2.362, 8.419, 22.29], [5.025, 3.167, 23.392], [6.497, 10.167, 22.0], [3.135, 10.349, 16.176], [4.506, 8.895, 16.506], [9.025, 6.666, 21.805], [1.307, 1.418, 18.5], [8.976, 1.42, 23.762], [10.273, 6.666, 23.39], [10.274, 10.166, 23.391], [7.61, 1.417, 22.287], [6.25, 4.933, 17.612], [2.559, 8.372, 20.169], [8.82, 10.008, 19.617], [4.043, 3.174, 14.511], [9.025, 10.166, 21.805], [3.727, 8.42, 23.766], [8.883, 6.813, 19.619], [2.856, 10.303, 18.188], [3.727, 4.924, 23.766], [2.361, 4.92, 22.291], [3.895, 6.602, 19.632], [8.54, 6.726, 14.798], [0.917, 4.917, 23.813], [3.727, 1.42, 23.765], [8.977, 4.918, 23.763], [1.248, 6.669, 22.002], [6.142, 4.841, 15.648], [9.027, 3.167, 21.804], [6.17, 8.416, 23.81], [9.279, 8.704, 15.622], [6.498, 3.166, 22.002], [10.309, 6.827, 18.257], [5.024, 10.166, 23.392], [4.243, 3.363, 19.778], [0.119, 10.338, 18.503], [6.169, 1.417, 23.813], [10.462, 2.794, 18.784], [1.248, 3.167, 22.003], [1.248, 10.169, 22.002], [7.611, 4.917, 22.287], [2.211, 1.78, 16.693], [2.36, 1.418, 22.291], [1.075, 8.297, 18.678], [8.045, 1.341, 20.151], [7.61, 8.418, 22.287], [4.089, 10.296, 19.772], [5.05, 1.49, 19.656], [7.4, 6.638, 18.112], [3.776, 10.168, 21.807], [5.024, 6.666, 23.391], [6.497, 6.666, 22.0], [3.776, 6.67, 21.806], [4.333, 3.709, 17.724], [2.48, 6.783, 18.186], [0.919, 8.417, 23.814], [7.47, 3.465, 18.046], [8.238, 4.966, 20.197], [8.687, 3.13, 19.529], [9.894, 2.89, 15.149], [7.678, 8.379, 20.2], [0.919, 1.416, 23.815], [4.879, 6.595, 17.616], [6.169, 4.916, 23.812], [1.731, 8.637, 16.587], [5.371, 5.01, 19.658], [4.925, 4.818, 14.354], [1.398, 2.461, 14.073], [0.524, 8.461, 15.113], [3.402, 5.621, 15.175], [2.479, 1.544, 20.106], [4.719, 1.169, 15.984], [4.85, 1.533, 14.112], [10.162, 8.466, 20.091], [0.938, 6.668, 14.78], [3.222, 8.006, 14.138], [3.776, 2.771, 16.32], [8.461, 1.346, 12.328], [8.326, 7.835, 15.382], [3.846, 0.001, 13.932], [10.014, 6.322, 13.644], [2.579, 6.329, 13.653], [7.629, 9.766, 18.055], [1.505, 9.909, 14.424], [0.389, 2.668, 14.604], [7.147, 8.132, 15.749], [2.826, 4.88, 20.152]]}, "structure_after_r2SCAN": {"cell_angstrom": [10.5, 10.5, 29.0], "elements": "O Si O Si O O O O O O Si O Si O O O O Si O Si O O O Si O O Si O O O O Si Si Si O O Si O Si O O O O O O O Si Si Si O Si O Si Si O Si O O O O Si O Si Si O O O O O O Si O O Hf O O Hf Hf Hf Hf O Hf O O Hf O Hf Hf Hf Hf O Hf O O O Hf O O Hf Hf O O O O O O O O O O O Hf Hf O O O O O Hf O Hf Hf O Hf Hf O O O Hf O O O O O O O Hf O O O O O O O Ga O Ga O O O Ga O O O Ga O C O Ga Ga O O C O O", "tags": "011100111010010010100100011001100000111000110001110100000111101111111011211212222112122221111221122112222122121211212221211211122221121111121211111111111111111111111", "positions_angstrom": [[3.092, 1.121, 7.551], [9.619, 8.23, 11.361], [5.208, 5.873, 9.948], [5.913, 9.164, 10.761], [2.183, 6.984, 5.76], [3.866, 6.94, 7.801], [1.646, 2.269, 9.464], [0.09, 7.772, 10.16], [3.187, 1.215, 11.263], [9.058, 6.115, 8.469], [3.098, 10.184, 10.67], [5.565, 9.463, 7.393], [1.804, 0.98, 8.517], [0.337, 5.153, 10.075], [3.583, 2.873, 5.737], [0.832, 9.074, 6.399], [9.43, 1.811, 9.977], [8.568, 6.41, 6.959], [2.021, 10.18, 9.464], [7.041, 9.083, 7.955], [3.903, 4.361, 8.034], [10.133, 8.124, 12.883], [1.005, 6.893, 8.072], [4.42, 4.039, 6.52], [9.868, 6.897, 6.07], [5.627, 7.83, 11.625], [6.944, 1.377, 11.84], [9.535, 0.22, 5.391], [8.294, 2.97, 8.02], [0.649, 1.307, 11.791], [4.508, 9.663, 10.134], [8.001, 0.454, 5.923], [0.483, 0.132, 6.125], [3.167, 1.306, 5.946], [6.786, 10.088, 5.185], [8.024, 4.979, 6.336], [1.671, 5.116, 10.997], [6.694, 5.395, 12.071], [8.24, 5.418, 11.569], [7.524, 7.674, 7.201], [7.779, 2.079, 5.745], [0.487, 0.898, 7.572], [6.958, 8.909, 9.544], [8.467, 7.029, 11.205], [7.997, 10.326, 7.452], [5.934, 3.531, 6.727], [3.774, 6.914, 6.156], [8.22, 2.849, 9.657], [1.852, 2.142, 11.066], [2.562, 9.253, 11.882], [7.532, 3.424, 6.669], [4.318, 5.766, 12.704], [3.947, 5.738, 8.907], [5.308, 9.598, 5.796], [4.627, 8.132, 5.445], [0.841, 7.464, 6.548], [4.285, 0.281, 5.379], [6.916, 2.107, 10.36], [6.47, 10.322, 11.722], [9.401, 9.818, 11.06], [9.65, 0.903, 11.307], [4.343, 5.45, 5.692], [10.458, 6.472, 9.208], [5.414, 6.22, 11.545], [8.314, 4.299, 10.384], [1.449, 6.042, 12.287], [2.044, 3.646, 11.571], [2.765, 5.741, 9.996], [9.263, 5.049, 12.754], [1.712, 0.873, 5.314], [2.781, 9.506, 13.451], [6.057, 2.112, 12.942], [3.719, 3.43, 21.772], [6.259, 8.576, 17.631], [4.981, 8.847, 19.256], [8.919, 8.676, 23.726], [3.263, 7.358, 16.415], [10.216, 3.425, 23.354], [2.305, 8.677, 22.253], [4.968, 3.425, 23.356], [6.44, 10.425, 21.964], [3.022, 10.526, 16.142], [4.394, 9.078, 16.471], [8.968, 6.924, 21.768], [1.214, 1.653, 18.432], [8.919, 1.678, 23.726], [10.216, 6.924, 23.354], [10.217, 10.424, 23.355], [7.553, 1.675, 22.25], [6.182, 5.141, 17.589], [2.492, 8.637, 20.138], [8.731, 10.26, 19.559], [3.992, 3.27, 14.447], [8.968, 10.424, 21.769], [3.67, 8.678, 23.729], [8.804, 7.064, 19.575], [2.725, 10.503, 18.144], [3.67, 5.182, 23.73], [2.304, 5.178, 22.254], [3.819, 6.824, 19.601], [8.468, 6.907, 14.782], [0.86, 5.175, 23.776], [3.67, 1.678, 23.729], [8.92, 5.177, 23.727], [1.191, 6.927, 21.965], [6.073, 5.003, 15.625], [8.97, 3.426, 21.768], [6.113, 8.674, 23.774], [9.218, 8.914, 15.517], [6.441, 3.425, 21.965], [10.226, 7.087, 18.209], [4.967, 10.424, 23.355], [4.143, 3.572, 19.732], [0.022, 10.587, 18.452], [6.112, 1.675, 23.777], [10.394, 3.042, 18.734], [1.19, 3.426, 21.967], [1.191, 10.427, 21.966], [7.554, 5.175, 22.251], [2.094, 1.964, 16.6], [2.303, 1.677, 22.254], [0.995, 8.556, 18.647], [7.986, 1.593, 20.11], [7.553, 8.676, 22.251], [3.979, 10.513, 19.731], [4.949, 1.702, 19.612], [7.312, 6.871, 18.068], [3.719, 10.426, 21.77], [4.967, 6.924, 23.354], [6.44, 6.925, 21.964], [3.719, 6.928, 21.77], [4.224, 3.897, 17.675], [2.401, 7.035, 18.173], [0.862, 8.676, 23.778], [7.395, 3.682, 18.037], [8.167, 5.219, 20.155], [8.632, 3.38, 19.505], [9.054, 3.03, 15.337], [7.604, 8.63, 20.16], [0.862, 1.675, 23.778], [4.792, 6.793, 17.579], [6.112, 5.174, 23.776], [1.63, 8.829, 16.527], [5.282, 5.216, 19.608], [4.854, 4.929, 14.342], [0.621, 3.308, 14.286], [0.466, 8.624, 15.032], [3.343, 5.726, 15.186], [2.385, 1.802, 20.043], [4.632, 1.332, 16.006], [4.866, 1.633, 14.156], [10.088, 8.727, 20.054], [0.883, 6.806, 14.774], [3.185, 8.088, 14.134], [3.668, 2.95, 16.27], [8.5, 1.374, 12.352], [8.259, 8.043, 15.326], [3.868, 0.098, 13.907], [9.939, 6.429, 13.675], [2.5, 6.414, 13.674], [7.552, 9.982, 17.992], [1.508, 10.038, 14.344], [-0.42, 3.164, 14.802], [7.082, 8.352, 15.688], [2.75, 5.132, 20.114]]}, "run_times": ["melt and quench of 2 cells with the learned potential PET-MAD, 64 runs (165 atoms): 2,053 to 5,381 s each on 4 vCPUs (AMD EPYC, Intel Xeon).", "r²SCAN relaxation, 126 runs (165 atoms): 139 to 1,157 s each on 16 vCPUs (AMD EPYC, Intel Xeon).", "HSE06 single point, 4 runs (165 atoms): 400 to 751 s each on 16 vCPUs (AMD EPYC, Intel Xeon)."]}